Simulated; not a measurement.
{"formula": "Mo3Si", "space_group": "Pm-3n", "property": "the elastic constants, and the bulk, shear and Young's moduli", "method": {"name": "small strains, starting from the crystal as relaxed in SCAN", "program": "VASP 6.6.1", "run_in": "SCAN", "as_run": ["VASP strained the relaxed crystal, in SCAN."], "in_general": "The cell is strained slightly along each independent direction, its atoms are relaxed, and the elastic constants are read from the stresses, in the ground state's own method and magnetic order. The moduli are Hill's means for a dense polycrystal at 0 K. They say how a perfect crystal gives at first, and nothing of when it yields or breaks. Our DFT code, VASP or ABINIT gives the forces and stresses, and our own scripts fit the constants to them. Outside our DFT code they also relax the atoms, and they correct VASP's stress for its cutoff."}, "notes": ["VASP strained the relaxed crystal, in SCAN."], "values": {"bulk_modulus_in_GPa": 266, "shear_modulus_in_GPa": 134, "Young's_modulus_in_GPa": 344}, "structure": {"cell": {"a": 4.876}, "sites": [["Mo", "6c", 0.25, 0, 0.5], ["Si", "2a", 0, 0, 0]], "relaxed_in": "SCAN", "starting_structure": "a measured one from the Crystallography Open Database"}, "notes_on_the_results": {"notes": ["Elastic constants in GPa (atoms relaxed under strains of about 2%): C₁₁ = 492, C₁₂ = 153, C₄₄ = 114.", "A polycrystal, by Hill's mean: bulk modulus 266 GPa, shear modulus 134 GPa, Young's modulus 344 GPa, Poisson's ratio 0.28."]}, "run_times": {"this_calculation": ["The learned potential PET-OMat, finite-difference Hessian to precondition DFT's relaxation, 2 runs (8 atoms): 9 s each on 4 vCPUs (AMD EPYC).", "VASP, SCAN relaxation in a fixed cell for the elastic constants, 2 runs (8 atoms, 14×14×14 k-mesh, 3 steps): 5.6 to 9.3 min each on 32 vCPUs.", "Together these used 8.0 vCPU-hours."]}}